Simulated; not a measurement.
{"series": "Core levels after adsorption of the compounds MCl4 on bare CoSi₂(111), ending in a Si–Co–Si trilayer", "what_changes": "the central atom M", "about": "These values are gathered from the members' own records, and the series may have further members that aren't given here. A pair of members is compared in the methods that have both. The methods disagree on it if two put it in opposite orders, each by more than any stated margin, and it's otherwise too close to tell if one is within that margin. Signs are counted likewise. A percentage is null where the mean size is within the margin. Agreement between methods doesn't show that they're right.", "quantities": [{"quantity": "shift of the named atom's line from the free molecule's, in eV", "methods_and_checks": ["Plane-wave PAW DFT in VASP 6.6.1, as the difference of total energies with and without a core hole, corrected on a surface for the hole's periodic images. Each functional takes the same structure, which r²SCAN+rVV10 in our DFT code relaxed, mostly from a learned potential's proposal. Each element's binding energies are tied to one measured line, so the functionals' agreement on their size shows little, and it's their changes between members that test them. The runs have a frozen core, and on our test molecules r²SCAN's 2p shifts of Al, Si, P and S were on average 6 to 7% larger than all-electron PySCF's, by up to 0.6 eV, and some metals' were off by as large a share or more. A small shift whose initial- and final-state parts nearly cancel can be off by a larger one. A member with unlike atoms of an element gives the sort that its note names. Unless the quantity names an element, that atom can be of another element from one member to the next, as the one that binds comes first. Outside metals each face has its own zero, its vacuum level, so a change of binding energy between faces includes that of their potentials, and spectra wouldn't show it as it stands. Members can differ in their site and coverage, and their own records have the known errors."], "members": [{"member": "TiCl4", "note": "2p3/2 of Ti in TiCl4, bonded to 4 Cl, and to Co and 2 Si of the surface; counted from free TiCl4's Ti bonded to 4 Cl; its own record has a doubt; its sort is unchecked against measurements. The runs have no spin, and for such a Ti cases with and without spin compare poorly.", "RPBE": -4.33, "PBEsol": -4.18}, {"member": "ZrCl4", "note": "3d5/2 of Zr in ZrCl4, bonded to 4 Cl, and to Co and 2 Si of the surface; counted from free ZrCl4's Zr bonded to 4 Cl; its sort is unchecked against measurements", "r²SCAN": -3.32, "RPBE": -3.36, "PBEsol": -3.25}, {"member": "SnCl4", "note": "3d5/2 of Sn in SnCl4, bonded to 2 Cl, and to Si of the surface; counted from free SnCl4's Sn bonded to 4 Cl; its own record has a doubt; its sort is unchecked against measurements", "r²SCAN": -3.43, "RPBE": -3.5, "PBEsol": -3.47}, {"member": "HfCl4", "note": "4f7/2 of Hf in HfCl4, bonded to 4 Cl, and to Co and 2 Si of the surface; counted from free HfCl4's Hf bonded to 4 Cl; its sort is unchecked against measurements", "r²SCAN": -2.94, "RPBE": -2.97, "PBEsol": -2.89}]}, {"quantity": "Cl 2p3/2 binding energy from the Fermi level, in eV", "methods_and_checks": ["Plane-wave PAW DFT in VASP 6.6.1, as the difference of total energies with and without a core hole, corrected on a surface for the hole's periodic images. Each functional takes the same structure, which r²SCAN+rVV10 in our DFT code relaxed, mostly from a learned potential's proposal. Each element's binding energies are tied to one measured line, so the functionals' agreement on their size shows little, and it's their changes between members that test them. The runs have a frozen core, and on our test molecules r²SCAN's 2p shifts of Al, Si, P and S were on average 6 to 7% larger than all-electron PySCF's, by up to 0.6 eV, and some metals' were off by as large a share or more. A small shift whose initial- and final-state parts nearly cancel can be off by a larger one. A member with unlike atoms of an element gives the sort that its note names. Unless the quantity names an element, that atom can be of another element from one member to the next, as the one that binds comes first. Outside metals each face has its own zero, its vacuum level, so a change of binding energy between faces includes that of their potentials, and spectra wouldn't show it as it stands. Members can differ in their site and coverage, and their own records have the known errors."], "members": [{"member": "TiCl4", "note": "2p3/2 of Cl in TiCl4, bonded to Ti, and to Si of the surface; its sort is unchecked against measurements", "r²SCAN": 198.76, "RPBE": 198.77, "PBEsol": 198.82}, {"member": "ZrCl4", "note": "2p3/2 of Cl in ZrCl4, bonded to Zr, and to Si of the surface; its sort is unchecked against measurements", "r²SCAN": 198.76, "RPBE": 198.77, "PBEsol": 198.82}, {"member": "SnCl4", "note": "2p3/2 of Cl in SnCl4, bonded to Si and Co of the surface; its own record has a doubt; its sort is unchecked against measurements", "r²SCAN": 198.84, "RPBE": 198.86, "PBEsol": 198.9}, {"member": "HfCl4", "note": "2p3/2 of Cl in HfCl4, bonded to Hf, and to Si of the surface; its sort is unchecked against measurements", "r²SCAN": 198.79, "RPBE": 198.81, "PBEsol": 198.85}], "agreement": {"margin": 0.1, "all methods": {"on_each_member's_sign": {"agree": 4, "disagree": 0}, "on_each_pair's_order": {"agree": 0, "disagree": 0, "too_close_to_tell": 6}}, "RPBE against r²SCAN": {"on_each_member's_sign": {"agree": 4, "disagree": 0}, "on_each_pair's_order": {"agree": 0, "disagree": 0, "too_close_to_tell": 6}, "mean_difference": 0.015, "mean_absolute_difference_as_percent_of_the_mean_size": 0.0, "mean_absolute_difference_in_changes_between_members_as_percent_of_their_mean_size": null}, "PBEsol against r²SCAN": {"on_each_member's_sign": {"agree": 4, "disagree": 0}, "on_each_pair's_order": {"agree": 0, "disagree": 0, "too_close_to_tell": 6}, "mean_difference": 0.06, "mean_absolute_difference_as_percent_of_the_mean_size": 0.0, "mean_absolute_difference_in_changes_between_members_as_percent_of_their_mean_size": null}}}, {"quantity": "shift from the substrate's own line, of a surface atom that the species has changed, in eV", "methods_and_checks": ["Plane-wave PAW DFT in VASP 6.6.1, as the difference of total energies with and without a core hole, corrected on a surface for the hole's periodic images. Each functional takes the same structure, which r²SCAN+rVV10 in our DFT code relaxed, mostly from a learned potential's proposal. Each element's binding energies are tied to one measured line, so the functionals' agreement on their size shows little, and it's their changes between members that test them. The runs have a frozen core, and on our test molecules r²SCAN's 2p shifts of Al, Si, P and S were on average 6 to 7% larger than all-electron PySCF's, by up to 0.6 eV, and some metals' were off by as large a share or more. A small shift whose initial- and final-state parts nearly cancel can be off by a larger one. A member with unlike atoms of an element gives the sort that its note names. Unless the quantity names an element, that atom can be of another element from one member to the next, as the one that binds comes first. Outside metals each face has its own zero, its vacuum level, so a change of binding energy between faces includes that of their potentials, and spectra wouldn't show it as it stands. Members can differ in their site and coverage, and their own records have the known errors."], "members": [{"member": "TiCl4", "note": "2p3/2 of surface Si bonded to 3 Co and 2 Si, and to Cl and Ti of the species; its sort is unchecked against measurements", "r²SCAN": 0.12, "RPBE": 0.09, "PBEsol": 0.1}, {"member": "ZrCl4", "note": "2p3/2 of surface Si bonded to 3 Co and 2 Si, and to Cl and Zr of the species; its sort is unchecked against measurements", "r²SCAN": 0.05, "RPBE": 0.03, "PBEsol": 0.04}, {"member": "SnCl4", "note": "2p3/2 of surface Co bonded to 7 Si, and to Cl of the species; its own record has a doubt; its sort is unchecked against measurements", "r²SCAN": -0.3, "RPBE": -0.31, "PBEsol": -0.28}, {"member": "HfCl4", "note": "2p3/2 of surface Si bonded to 3 Co and 2 Si, and to Cl and Hf of the species; its sort is unchecked against measurements", "r²SCAN": 0.04, "RPBE": 0.01, "PBEsol": 0.03}], "agreement": {"margin": 0.1, "all methods": {"on_each_member's_sign": {"agree": 1, "disagree": 0, "too_close_to_tell": 3}, "on_each_pair's_order": {"agree": 3, "disagree": 0, "too_close_to_tell": 3}}, "RPBE against r²SCAN": {"on_each_member's_sign": {"agree": 1, "disagree": 0, "too_close_to_tell": 3}, "on_each_pair's_order": {"agree": 3, "disagree": 0, "too_close_to_tell": 3}, "mean_difference": -0.0225, "mean_absolute_difference_as_percent_of_the_mean_size": 17.6, "mean_absolute_difference_in_changes_between_members_as_percent_of_their_mean_size": 5.5}, "PBEsol against r²SCAN": {"on_each_member's_sign": {"agree": 1, "disagree": 0, "too_close_to_tell": 3}, "on_each_pair's_order": {"agree": 3, "disagree": 0, "too_close_to_tell": 3}, "mean_difference": -0.005, "mean_absolute_difference_as_percent_of_the_mean_size": 11.8, "mean_absolute_difference_in_changes_between_members_as_percent_of_their_mean_size": 9.4}}}]}